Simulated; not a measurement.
{"formula": "Nd2Ti2O5S2", "space_group": "I4/mmm", "property": "self-trapping of a carrier as a small polaron", "of": {"carrier": "electron"}, "method": {"name": "r²SCAN supercell at one k-point, searched from several distortions in PBEsol, with the carrier's self-interaction avoided by taking its energy from an orbital of the distorted, neutral cell and its forces from a run with a twentieth of it, and corrected for the cell's size", "program": "VASP 6.6.1, with our DFT code for the permittivities, and pydefect 0.10.1 for the correction", "known_error": "In 34 cases in oxides and halides, of which only three were free holes, it agreed with measurement on whether a carrier traps itself."}, "notes": ["A starting distortion around a single atom was calculated for Ti, and for no other element. The 4f shell of Nd is frozen, so the electron can't go into it here. If it does in the real crystal, it is trapped more deeply.", "Only a few of the crystal's bonds and sites were distorted, so a trap elsewhere isn't ruled out.", "The remaining notes are on the crystal's structure and ground state.", "Nd is calculated as trivalent, with its 4f electrons held in the core, so their moment and levels are left out. Its PAW file is pslibrary's, regenerated with an added f projector that was set by agreement with VASP.", "The gap in r²SCAN is typically 20 to 30% too narrow, by our tests."], "structure": {"cell": {"a": 3.847, "c": 23.306}, "sites": [["Nd", "4e", 0, 0, 0.3349], ["Ti", "4e", 0, 0, 0.0769], ["O", "2a", 0, 0, 0], ["O", "8g", 0, 0.5, 0.0958], ["S", "4e", 0, 0, 0.2032]], "relaxed_in": "r²SCAN", "starting_structure": "a measured one from the Crystallography Open Database"}, "values": {"trapping_energy_eV": 0.0}, "ground_state": {"method": "r²SCAN", "program": "our DFT code", "energy_above_hull_meV_per_atom": 0, "magnetic_order_without_4f_moments": "none"}, "notes_on_the_results": {"notes": ["The supercell has 99 atoms, and its images lie 11.5 Å apart. In that cell, at one mean-value k-point, away from Γ, VASP relaxed two starting distortions with PBEsol, in which none bound the electron, and then the likeliest of them with r²SCAN. In r²SCAN, at that k-point, the undistorted cell's lowest empty orbital is 95% on Ti, counting only what lies within spheres about the atoms, which would miss much of it if it is s-like.", "No self-trapped electron was found. Held on a single Ti (one with 5 O and 1 S neighbours), it costs 0.02 eV more than a free electron at the conduction-band bottom, and is on the verge of spreading out. So the trapping energy is given as 0, though that cost is within this method's error. A large polaron, wider than the cell, isn't ruled out."]}, "run_times": {"this_property": ["Our DFT code, r²SCAN single point (11 atoms, 49 k-points): 8 s on 4 vCPUs (Intel Xeon).", "Our DFT code, r²SCAN DFPT Γ-point phonons, permittivity and Born charges with their ground state (11 atoms, 128 k-points, 512-point k-mesh for the field's response in a reduced basis, 1,536-point k-mesh for the sum of the electric susceptibility): 11 min on 16 vCPUs (AMD EPYC).", "pydefect, finite-size charge corrections, 3 runs: 4 to 7 s each on 4 vCPUs (AMD EPYC), summing to 16 s."]}}